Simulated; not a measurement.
{"formula": "Ba5SrAu3", "space_group": "P2/m", "property": "orbital make-up of the electronic states", "method": {"name": "r²SCAN, with Löwdin's projections of the states", "program": "our DFT code", "known_error": "In our tests on 61 crystals, our DFT code and VASP agreed within 0.05 eV on a centre and 1 point on a share nine times in ten, but another choice of orbitals often changes a share by 10 to 60% of itself, and typically moves a centre by 0.1 eV, or by 0.3 for an early metal's d and 0.7 for a metal's p."}, "notes": ["Our DFT code projects the states on free atoms' orbitals, made orthogonal by Löwdin's method, and our own script averages over energy, so counts and shares are approximate.", "A shell's centre is the mean energy of the middle 80% of its filled states, over all its element's atoms, and its marks are the means around their 10% and 90% points. Its count includes its share of the bonds, so a formally empty shell has one too.", "Energies are from the Fermi level, and states are counted down to −12 eV, or −17 for Ba 5p. A shell may have gaps between its marks, so its centre is a mean and needn't be a level. Weight in a distant band can pull a mark far out, and the centre too.", "Densities of states are of both spins, and are converged to about 5%, except beside narrow peaks and in dips. Those at the Fermi level are averaged over about 0.1 eV, so beside a steep edge they take in its tail.", "The rest of the states lies in shells that aren't named, such as most elements' outer s, or in no orbital, as between the atoms. Most metals' empty p shells aren't projected on, so their neighbours' counts and shares take in part of that weight.", "The empty d shells of Ba and Sr are projected on for the shares, and not for the counts.", "The d shells of Ba and Sr are wide enough to take in part of the neighbours' states, so their weight at the Fermi level can be too high.", "These states are calculated without spin–orbit coupling, which would split Au 5d and Ba 5p."], "values": {"filled_shells": {"Ba 5p": {"electrons_per_atom": 6.0, "centre_eV": -14.64, "lower_mark_eV": -14.8, "upper_mark_eV": -14.5}, "Au 5d": {"electrons_per_atom": 9.9, "centre_eV": -4.89, "lower_mark_eV": -5.0, "upper_mark_eV": -4.8}}, "states_at_the_fermi_level_per_eV_per_atom": 0.76, "mean_states_per_eV_per_atom_in_ranges_from_the_fermi_level": {"−1.5 to 0 eV": 0.67, "−0.3 to 0 eV": 0.66, "0 to 0.3 eV": 0.81, "0 to 1.5 eV": 1.44}, "shares_at_the_fermi_level_percent": {"Ba 5d": 61, "Sr 4d": 7, "Au 5d": 1, "the rest": 31}, "states_at_the_fermi_level_per_eV_per_atom_of_its_element": {"Ba 5d": 0.84, "Sr 4d": 0.51, "Au 5d": 0.023}}, "structure": {"cell": {"a": 7.66, "b": 4.793, "c": 23.536, "beta": 90.67}, "sites": [["Ba", "2m", 0.2711, 0, 0.8901], ["Ba", "2m", 0.2847, 0, 0.231], ["Ba", "2m", 0.2893, 0, 0.5652], ["Ba", "2n", 0.206, 0.5, 0.3963], ["Ba", "2n", 0.2271, 0.5, 0.0601], ["Sr", "2n", 0.2191, 0.5, 0.7277], ["Au", "1a", 0, 0, 0], ["Au", "1h", 0.5, 0.5, 0.5], ["Au", "2m", 0.013, 0, 0.67], ["Au", "2n", 0.4936, 0.5, 0.8302]], "relaxed_in": "r²SCAN", "starting_structure": "a calculated one from the Alexandria database"}, "ground_state": {"method": "r²SCAN", "program": "our DFT code", "energy_above_hull_meV_per_atom": 0, "magnetic_order": "none"}, "notes_on_the_results": {"notes": ["Within 1.5 eV of the Fermi level the density of states, per eV and atom and averaged over about 0.1 eV, is highest (2.25) at +0.60 eV. Within 1.5 eV of the Fermi level it is lowest (0.14) at the lower end of that range."]}, "run_times": {"this_property": ["Our DFT code, r²SCAN single point with density of states, 2 runs (18 atoms, 120 k-points, 378-point k-mesh for the density of states): 2.2 to 2.3 min each on 16 vCPUs (AMD EPYC).", "Of these, the runs added for the analysis of the shells (methods run: r²SCAN) used 37 vCPU-minutes.", "Of these, the runs added for the analysis of the Fermi level (methods run: r²SCAN) used 35 vCPU-minutes.", "A calculation may also rest on runs that weren't added for it."]}}